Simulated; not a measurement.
{"formula": "AgCuZnSnTe4", "space_group": "I-4", "property": "point defect", "of": {"defect": "Cu on Zn's site"}, "method": {"name": "HSE06 supercell at one k-point, with the atoms held where r²SCAN+rVV10 left them after a search in PBEsol, and corrected for its size", "program": "VASP 6.6.1, with our DFT code for the band gap and the permittivities, and pydefect 0.10.1 for the correction", "known_error": "This sort of defect wasn't checked systematically, but donors' levels deeper than 0.1 eV were 0.3 eV from measured ones on average, and anion vacancies' 0.5 eV; those tests had no host whose gap r²SCAN closes."}, "notes": ["Charges from +1 to −3 were calculated, in a supercell of 48 atoms whose images lie 11.6 Å apart. There, at one mean-value k-point, away from Γ, VASP relaxed 16 defect structures with PBEsol, and then, with r²SCAN+rVV10, the best at each charge that the defect held. A relaxation stops, often at its first step in the second functional, once it is predicted to gain under 4 meV more in the first or 8 meV in the second, and that gain is counted. One that runs out of steps may have up to 50 meV left. The size correction (after Kumagai and Oba) uses a static permittivity of 10.8 to 11.4 by axis, from our DFT code's perturbation theory with r²SCAN. That functional gives this crystal next to no gap, so the permittivity is a rough one, from a coarse k-mesh that avoids the points of high symmetry, and with the response to a field in HSE06.", "VASP then ran HSE06 on two of the defect's structures and on the perfect cell, with the atoms held. Those are the states that were stable in r²SCAN or might become so, with any other spin that lay lowest in PBEsol but that neither of the two could hold, and the hybrid hasn't tested any other charge. The valence-band top is the perfect cell's highest level, moved by r²SCAN's step from its k-point to the true top, and the gap of 0.4 eV is HSE06's by our DFT code. Spin–orbit coupling is left out, and may narrow that gap by up to a few tenths of an eV.", "Where Cu has a partly filled d or f shell, its levels are less sure, since its structures and spins come from semilocal functionals, and a hybrid too can misplace such a shell.", "A shallow level's depth isn't the hybrid's own, since the model takes its mass and permittivity from the study in r²SCAN.", "The remaining notes are on the crystal's structure and ground state.", "r²SCAN+rVV10 puts Cu's and Ag's filled d levels too high, so such a compound's gap is typically 0.6 to 1.1 eV too narrow, and can close."], "caution": "Some of these results are doubtful; see the notes after them.", "structure": {"cell": {"a": 6.198, "c": 12.423}, "sites": [["Ag", "2a", 0, 0, 0], ["Cu", "2b", 0, 0, 0.5], ["Zn", "2c", 0, 0.5, 0.25], ["Sn", "2d", 0, 0.5, 0.75], ["Te", "8g", 0.2263, 0.2468, 0.3807]], "relaxed_in": "r²SCAN+rVV10", "starting_structure": "a calculated one from the Open Quantum Materials Database"}, "values": {"host_band_gap_eV": 0.44, "stable_charges": [0, -1], "transition_levels": [{"charges": "0/-1", "above_valence_band_eV": 0.06, "below_conduction_band_eV": 0.38, "kind": "shallow acceptor"}]}, "ground_state": {"method": "r²SCAN+rVV10", "program": "our DFT code", "energy_above_hull_meV_per_atom": 26, "magnetic_order": "none"}, "notes_on_the_results": {"notes": ["As the Fermi level rises through the gap, the defect's charge goes from 0 to −1. (0/−1) is shallow: no deeper state of its hole was found, and a hydrogen-like model with a calculated band mass of 0.54 free-electron masses binds it by roughly 0.059 eV. No positive state was found to be stable in the gap.", "Counting from the valence-band top, the study from r²SCAN+rVV10's energies, in the same gap, has (0/−1) shallow, about 0.059 eV from the valence-band top by a hydrogen-like model.", "At a charge of −1, it has 4 Te at 2.57 Å, where Zn had 4 Te at 2.66 Å.", "With so narrow a gap in r²SCAN the bands are far from parabolic, so the band mass is rough, and so is a shallow level's depth. Only the nearest neighbours are listed, so longer bonds may be left out.", "In r²SCAN+rVV10 the crystal's bands meet or nearly do, so its step to the valence-band top is rough."]}, "run_times": {"this_property": ["Our DFT code, r²SCAN single point, 2 runs (8 atoms): 9 s (36 k-points) and 49 s (432 k-points) on 4 vCPUs (Intel Xeon).", "Our DFT code, r²SCAN single point with band energies, 3 runs (8 atoms): from 30 s (75 k-points, bands at 4 k-points) to 54 s (200 k-points, bands at 143 k-points) on 4 vCPUs, summing to 1.9 min.", "Our DFT code, r²SCAN single point with band energies (8 atoms, 200 k-points, bands at 476 k-points): 4 s on one H100 GPU.", "Our DFT code, HSE06 single point with band energies, 2 runs (8 atoms, 75 k-points): 65 s (bands at 3 k-points) and 1.9 min (bands at 2 k-points) on 16 vCPUs (AMD EPYC).", "Our DFT code, HSE06 single point (8 atoms, 75 k-points): 60 s on 16 vCPUs (Intel Xeon 6975P-C).", "Our DFT code, r²SCAN DFPT permittivity and Born charges with their ground state, stopped by an error (8 atoms, 32 k-points): 14 s on 16 vCPUs (AMD EPYC).", "Our DFT code, HSE06 DFPT permittivity and Born charges with their ground state (8 atoms, 32 k-points): 26 min on 16 vCPUs (Intel Xeon 6975P-C).", "Our DFT code, r²SCAN DFPT Γ-point phonons with their ground state (8 atoms, 32 k-points): 63 min on 4 vCPUs (Intel Xeon 6975P-C).", "pydefect, finite-size charge corrections, 18 runs: 2 to 3 s each on 4 vCPUs, summing to 45 s.", "Its runs, timed or not, include those on the perfect crystal, and the semilocal search for the defect's structures."]}}